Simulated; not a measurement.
{"formula": "Sr3Au2Sn", "space_group": "P4/mmm", "property": "relaxed structure and formation energy", "method": {"name": "r²SCAN", "program": "dft", "known_error": "On alloys and other crystals with few anions or none in our tests, it missed measured formation enthalpies by 0.05 eV per atom and volumes by 1.5% on average. Its competing phases and elements may have used any of our builds. Put on one zero, their energies agreed within 0.13 meV per atom in nine of ten, but about one magnetic run in fifty ended in another state."}, "notes": ["A learned potential took the relaxation's first steps, and DFT finished it. No distortion of lower symmetry was looked for, except any that an order of spins or orbitals brings, so the crystal may be unstable against one.", "The values with spin–orbit coupling rest on a further run, with no atom moved. All the others leave it out.", "The hull is built from a list of measured and predicted phases of these elements, in the same method. Most of those were relaxed by a learned potential and then loosely by DFT, which in a few left the potential's cell as it was.", "In our tests the cohesive energies of 22 transition metals missed by 0.4 eV per atom on average, and a compound carries its elements' errors in proportion.", "The states at the Fermi level are averaged over about 0.1 eV.", "A label such as Sr1 counts that element's sites, in the structure's order.", "The formation energy is relative to fcc Sr (ferromagnetic in r²SCAN, unlike the real metal; the moments lower that metal by about 8 meV per Sr atom), fcc Au and grey Sn.", "Our list of phases has no other structure of this formula, so none was compared.", "r²SCAN puts grey tin, the reference for Sn, about 0.1 eV per atom too far below white tin, the metal (against the real difference in Mehl et al., arXiv:2010.07168). So a metal's formation energy can be about 0.1 eV too high for each Sn atom, as our fit to measured intermetallics also finds, with a wide scatter. That changes its energy above the hull only where elemental Sn is a competing phase."], "structure": {"cell": {"a": 3.836, "c": 11.956}, "sites": [["Sr", "1a", 0, 0, 0], ["Sr", "2g", 0, 0, 0.3196], ["Au", "2h", 0.5, 0.5, 0.1582], ["Sn", "1d", 0.5, 0.5, 0.5]], "relaxed_in": "r²SCAN", "before_relaxation": {"source": "a calculated one from the Alexandria database", "space_group": "P4/mmm", "cell": {"a": 3.863, "c": 12.007}, "sites": [["Sr", "1a", 0, 0, 0], ["Sr", "2g", 0, 0, 0.319], ["Au", "2h", 0.5, 0.5, 0.1604], ["Sn", "1d", 0.5, 0.5, 0.5]]}}, "values": {"formation_energy_eV_per_atom": -0.745, "energy_above_hull_meV_per_atom": 68, "cohesive_energy_eV_per_atom": 3.33, "band_gap_eV": 0.0, "states_at_fermi_level_per_eV_per_atom": 0.53, "unenhanced_sommerfeld_coefficient_mJ_per_K2_per_mol_of_atoms": 1.25, "density_g_per_cm3": 7.32, "volume_Å3_per_atom": 29.32, "magnetic_order": "none", "formation_energy_with_spin_orbit_eV_per_atom": -0.736, "band_gap_with_spin_orbit_eV": 0.0, "states_at_fermi_level_with_spin_orbit_per_eV_per_atom": 0.56, "dimensions_of_bonding": 3, "is_polar": false, "nearest_neighbours_Å": {"Sr–Au": 3.31, "Sr–Sn": 3.47}, "neighbours": {"Sr1": "8 Au at 3.31 Å and 6 Sr (2 at 3.82 and 4 at 3.84 Å)", "Sr2": "4 Au at 3.33 Å, 4 Sn at 3.47 Å and 5 Sr (1 at 3.82 and 4 at 3.84 Å)", "Au": "8 Sr (4 at 3.31 and 4 at 3.33 Å)", "Sn": "8 Sr at 3.47 Å"}, "shortest_distances_of_other_pairs_Å": {"Au–Au": 3.78, "Sn–Sn": 3.84}, "lowest_mixture_of_other_formulas": [{"formula": "SrAu", "space_group": "P2_1/m", "share_of_atoms": 0.667, "formation_energy_eV_per_atom": -0.822, "structure_is_from": "the Materials Project"}, {"formula": "SrSn", "space_group": "Cmcm", "share_of_atoms": 0.333, "formation_energy_eV_per_atom": -0.795, "structure_is_from": "the Materials Project"}], "energy_above_that_mixture_meV_per_atom": 68}, "notes_on_the_results": {"notes": ["The relaxed crystal is itself among the listed phases, one from Alexandria.", "No lower state came from starting with parallel or opposed spins."]}, "run_times": {"relaxation_and_ground_state": ["The learned potential PET-MAD, first guess at the structure, which DFT may not use (6 atoms): 15 s on 4 vCPUs (AMD EPYC).", "r²SCAN single point, 14 runs: from 6 s (6 atoms, 256 k-points, light settings) to 25 s (6 atoms, 243 k-points, spin-polarised, light settings) on 4 vCPUs, summing to 3.0 min.", "r²SCAN single point (12 atoms, 128 k-points, spin-polarised, light settings): 13 s on 16 vCPUs (AMD EPYC).", "r²SCAN relaxation (6 atoms, 200 k-points, 5 steps): 22 s on 4 vCPUs (Intel Xeon).", "r²SCAN single point with band energies (6 atoms, 256 k-points, bands at 126 k-points): 14 s on 4 vCPUs (AMD EPYC).", "r²SCAN single point with density of states (6 atoms, 128 k-points, 1,024-point k-mesh for the density of states): 15 s on 4 vCPUs (AMD EPYC).", "r²SCAN+SOC single point with density of states (6 atoms, 128 k-points, 1,024-point k-mesh for the density of states): 12 s on 16 vCPUs (AMD EPYC).", "Together these used 23 vCPU-minutes."]}}